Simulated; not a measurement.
{"formula": "Sr4CaFe5O15", "space_group": "P4/m", "property": "magnetic ground state among collinear orders", "method": {"name": "r²SCAN+U (U = 2.5 eV on Fe)", "program": "dft", "known_error": "On oxides and halides with a U in our tests, it told rightly whether a magnet has a net moment or is an antiferromagnet in 158 of 184, missed measured ordered moments by 0.3 μB on average, and gave an order to 10 of 11 that really have none. Its competing phases and elements may have used one too. Put on one zero, their energies agreed within 0.13 meV per atom in nine of ten, but about one magnetic run in fifty ended in another state."}, "notes": ["The moments are spins alone, and a site's is that within a sphere whose radius is about 0.4 of its atom's shortest bond.", "A label such as Fe1 counts that element's sites, in the structure's order.", "The polarisation is averaged over about 0.1 eV."], "caution": "Some of these results are doubtful; see the notes after them.", "values": {"magnetic_order": "ferromagnetic", "kind_of_order_is_decided_in_this_method": true, "net_moment_μB_per_formula_unit": 20.0, "magnetisation_T": 0.83, "site_moments_μB": {"Fe1": 3.51, "Fe2": 3.46, "O1": 0.07, "O2": 0.06, "O3": 0.06, "O4": 0.06, "O5": 0.06}, "spin_polarisation_at_fermi_level_percent": 99, "whole_band_gap_of_the_insulating_spin_eV": 1.06, "list_of_orders": [{"order": "parallel spins", "energy_meV_per_magnetic_atom": 0}, {"order": "spins opposed in 1/4 of the Fe2–Fe2 pairs at 3.81 Å, none of the Fe1–Fe1 pairs at 3.83 Å, none of the Fe2–Fe2 pairs at 3.83 Å and 1/4 of the Fe1–Fe2 pairs at 3.85 Å", "energy_meV_per_magnetic_atom": 24}, {"order": "spins opposed in none of the Fe2–Fe2 pairs at 3.81 Å, none of the Fe1–Fe1 pairs at 3.83 Å, none of the Fe2–Fe2 pairs at 3.83 Å and half of the Fe1–Fe2 pairs at 3.85 Å", "energy_meV_per_magnetic_atom": 61}, {"order": "spins opposed in all of the Fe2–Fe2 pairs at 3.81 Å, all of the Fe1–Fe1 pairs at 3.83 Å, all of the Fe2–Fe2 pairs at 3.83 Å and all of the Fe1–Fe2 pairs at 3.85 Å", "energy_meV_per_magnetic_atom": 393}]}, "structure": {"cell": {"a": 8.58, "c": 3.834}, "sites": [["Sr", "4j", 0.1993, 0.3996, 0], ["Ca", "1a", 0, 0, 0], ["Fe", "1d", 0.5, 0.5, 0.5], ["Fe", "4k", 0.0995, 0.702, 0.5], ["O", "1c", 0.5, 0.5, 0], ["O", "2f", 0, 0.5, 0.5], ["O", "4j", 0.0983, 0.7051, 0], ["O", "4k", 0.0976, 0.1962, 0.5], ["O", "4k", 0.2997, 0.6025, 0.5]], "relaxed_in": "r²SCAN+U (U = 2.5 eV on Fe)", "starting_structure": "a calculated one from the Materials Project"}, "ground_state": {"method": "r²SCAN+U", "program": "dft", "energy_above_hull_meV_per_atom": 10}, "notes_on_the_results": {"notes": ["By their coarse meshes of k-points, the list's energies can be several meV off.", "The pairs that O bridges at over 140° are Fe–O–Fe at 3.81 to 3.86 Å (178 to 180°).", "This is the lowest state found from 14 collinear starts. The list's distances and energies, per Fe, are from rougher runs with fewer k-points, on the structure relaxed from parallel spins. With the two compared states relaxed and with the full k-points, the best other state of short period (spins opposed in none of the Fe2–Fe2 pairs at 3.81 Å, none of Fe1–Fe1 at 3.83 Å, none of Fe2–Fe2 at 3.83 Å and all of Fe1–Fe2 at 3.85 Å) lies 52 meV per Fe higher. An order that turns over less often, as with two layers up and two down, lies closer to parallel spins, at +26 meV per Fe with the full k-points, but isn't counted as the best other state. The list leaves out further states, from +70 up.", "The Fe ions lie on a symmetry axis and, by a rough count from the net moment, may have their d level partly filled, and no run started from a Jahn–Teller distortion that alternates from ion to ion. So r²SCAN+U could have missed a gap that needs such a distortion, or an order of the orbitals or charges.", "The electrons with a U may settle in several states, and this is the lowest that a search found in this cell.", "It is a half-metal, with its gap in the minority spin.", "The crystal comes out as a metal with its U, which suits insulators: a U favours moments, and an order of charges or orbitals that would open a gap can be missed."]}}